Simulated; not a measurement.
{"formula": "SrAlAmO4", "space_group": "I4mm", "property": "effective masses", "method": {"name": "r²SCAN without spin–orbit coupling or phonons, as the bare bands' conductivity masses, averaged over each edge's carriers at 300 K", "program": "The DFT code and BoltzTraP2 26.3.1"}, "notes": ["A carrier's mass is the harmonic mean over directions.", "The distance to the next band is the least at one k-point, among the states within 0.1 eV of the edge.", "The masses are averaged over magnetic domains.", "The moments are held in their order, which a real crystal may have lost at 300 K. Another order, even of nearly the same energy, can halve or double a heavy mass.", "Values are capped at 50 mₑ. A heavier mass is only rough, and the interpolation's noise can make it far too light.", "In reality an actinide's 5f bands are much changed by spin–orbit coupling and by correlation, which are left out, so the figures for any edge that is made of them are only a rough guide.", "The remaining notes are on the crystal's structure and ground state.", "Nearly all the compounds of Am from which the hull is built are copies of like elements' compounds, so a missing competing phase is likelier than usual.", "A partly filled 5f shell has several states in r²SCAN, and a calculation can end in one that is up to 0.1 eV per atom above the lowest, with another gap and another ranking of the magnetic orders. In our tests against measurement, r²SCAN bound trivalent americium too weakly, by about 0.8 eV for each Am atom, and tetravalent by 0.4. So it can make americium divalent where it really isn't.", "The ground state's moments on americium are the spins alone, without the orbital moments that spin–orbit coupling brings. In trivalent americium, the usual kind, the orbital moment cancels the spin, so americium may really have no moment.", "r²SCAN puts the filled 5f levels of americium too high and the empty ones too low, so the real gap may be much wider than r²SCAN's, as it was by 1.5 to 2 eV in our tests of three dioxides.", "r²SCAN can choose the wrong magnetic order, or give one to a crystal that really has none."], "caution": "Some of these results are doubtful; see the notes after them.", "structure": {"cell": {"a": 3.73, "c": 12.337}, "sites": [["Sr", "2a", 0, 0, 0], ["Al", "2a", 0, 0, 0.3599], ["Am", "2a", 0, 0, 0.7148], ["O", "2a", 0, 0, 0.1969], ["O", "2a", 0, 0, 0.5224], ["O", "4b", 0, 0.5, 0.3511]], "relaxed_in": "r²SCAN", "starting_structure": "a guess, made by putting other elements into another crystal's structure, with its cell estimated from like compounds, by learned potentials and a fit to DFT's volumes"}, "values": {"electron_mass_mₑ": 12, "electron_masses_by_direction_mₑ": {"in the ab plane": 8.5, "along c": "over 50"}, "electron_density_of_states_mass_mₑ": 15, "effective_density_of_conduction_states_at_300_K_per_cm3": 1.5e+21, "distance_to_the_next_conduction_band_of_its_spin_eV": 2.45, "hole_mass_mₑ": 4.6, "hole_masses_by_direction_mₑ": {"in the ab plane": 3.1, "along c": "over 50"}, "hole_density_of_states_mass_mₑ": 5.0, "effective_density_of_valence_states_at_300_K_per_cm3": 2.8e+20, "distance_to_the_next_valence_band_of_its_spin_eV": 0.15}, "ground_state": {"method": "r²SCAN", "program": "dft", "energy_above_hull_meV_per_atom": 18, "magnetic_order": "antiferromagnetic"}, "notes_on_the_results": {"notes": ["Electrons: 8.46 mₑ in the ab plane and 240 along c, with a harmonic mean of 12.5. Their density-of-states mass, with all bands and valleys, is 15.4 mₑ. At the edge's own wavevector, the next band of its spin lies 2.62 eV higher. Among the states within 0.1 eV of the edge, that vertical distance falls to about 2.45 eV.", "Holes: 3.12 mₑ in the ab plane and 56 along c, with a harmonic mean of 4.56. Their density-of-states mass, with all bands and valleys, is 4.97 mₑ. At the edge's own wavevector, the next band of its spin lies 0.29 eV lower. Among the states within 0.1 eV of the edge, that vertical distance falls to about 0.15 eV.", "The gap of these bands, 0.43 eV, is well under HSE06's, 3.04, so their edges may be other states than the real ones, or have other shapes.", "The magnetic cell is twice as large as the crystal's primitive cell. That folds the bands, so the next band can be the same one, brought from another wavevector.", "The remaining notes are on the crystal's structure and ground state.", "In its magnetic order, a distortion strains the crystal by up to 0.7%, which is averaged out in the structure that is given."], "on_the_method": {"known_error": "We have no test on magnets or on bands as narrow as its electrons' and holes', whose masses depend strongly on the functional, and whose real carriers often hop as small polarons."}}, "run_times": {"this_property": ["r²SCAN single point with band energies, 4 runs (14 atoms, 512 k-points, spin-polarised): from 2.4 min (bands at 70 k-points) to 6.2 min (bands at 167 k-points) on 16 vCPUs, summing to 18 min.", "BoltzTraP2, band interpolation and Boltzmann transport (14 atoms, 8 bands, 197 irreducible k-points): 5 s on 4 vCPUs (AMD EPYC).", "Together these used 4.7 vCPU-hours."]}}